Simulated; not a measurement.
{"formula": "Cu2ZnGeS4", "space_group": "I-42m", "property": "point defect", "of": {"defect": "interstitial H"}, "method": {"name": "r²SCAN supercell at one k-point, searched from several starting structures in PBEsol, corrected for its size, and set against HSE06's band edges", "program": "VASP 6.6.1, with our DFT code for the band edges and the permittivity, and pydefect 0.10.1 for the correction", "known_error": "Hydrogen's levels were 0.07 eV from measured ones on average in eight semiconductors; formation energies were 0.5 eV off for Schottky and Frenkel pairs, nearly all in halides, and a like calculation of neutral oxygen vacancies was 0.8 eV off."}, "notes": ["Charges from +1 to −1 were calculated, in a supercell of 48 atoms whose images lie 9.9 Å apart. There, at one mean-value k-point, away from Γ, VASP relaxed eleven defect structures with PBEsol, and then, with r²SCAN, the best at each charge that the defect held. A relaxation stops, often at its first step in the second functional, once it is predicted to gain under 4 meV more in the first or 8 meV in the second, and that gain is counted. One that runs out of steps may have up to 50 meV left. The size correction (after Kumagai and Oba) uses a static permittivity of 10.0 to 10.7 by axis.", "H₂ is taken as no richer than at 1000 K and 1 bar, and all else is at 0 K. Steam and hydrogen's other gaseous compounds are counted only as solids at 0 K, so in a crystal that hydrogen reduces easily the true formation energy is higher.", "Only its likeliest places were calculated, so a lower one may have been missed. Only the nearest neighbours are listed, so longer bonds may be left out.", "The remaining notes are on the crystal's structure and ground state.", "r²SCAN puts Cu's and Ag's filled d levels too high, so such a compound's gap is typically 0.6 to 1.1 eV too narrow, and can close."], "caution": "Some of these results are doubtful; see the notes after them.", "structure": {"cell": {"a": 5.28, "c": 10.626}, "sites": [["Cu", "4d", 0, 0.5, 0.25], ["Zn", "2a", 0, 0, 0], ["Ge", "2b", 0, 0, 0.5], ["S", "8i", 0.2422, 0.2422, 0.373]], "relaxed_in": "r²SCAN", "starting_structure": "a calculated one from the Materials Project"}, "values": {"host_band_gap_eV": 1.64, "stable_charges": [1, -1], "transition_levels": [{"charges": "+1/-1", "above_valence_band_eV": 1.08, "below_conduction_band_eV": 0.56}], "formation_energy_with_fermi_level_at_valence_band_top_eV": {"+1": 1.03, "0": 2.56, "-1": 3.18}, "formation_energy_with_fermi_level_in_mid_gap_eV": 1.85, "growth_for_these_energies": {"favours_the_defect": "most", "chemical_potentials_from_elements_at_0_K_eV": {"H": -0.71}, "in_equilibrium_with": ["H₂ gas at 1000 K and 1 bar"]}}, "ground_state": {"method": "r²SCAN", "program": "our DFT code", "energy_above_hull_meV_per_atom": 0, "magnetic_order": "none"}, "notes_on_the_results": {"notes": ["Aligned by the mean electrostatic potential, HSE06's valence-band top lies 0.67 eV below r²SCAN's, and its conduction-band bottom 0.16 eV above r²SCAN's, whose gap is 0.80 eV with the supercell's settings. Unless it is said below, a deep level stays put while those edges move, so its depth changes by that edge's shift.", "The level (+1/−1) takes more than one electron at once (negative U), and there the charge 0 lies 0.46 eV higher.", "At a charge of +1, it has 1 S at 1.39 Å, and one Cu atom has moved 0.7 Å away from it. At a charge of −1, it has 1 Ge at 1.59 Å.", "The following capture's numbers are only for information, and aren't settled, since its level may in truth be shallow. At a charge of 0 the defect can capture an electron from the conduction-band bottom, which frees 1.02 eV. The atoms then move, by 2.9 amu^½ Å in mass-weighted distance, and give 0.24 eV to phonons, so the emission peaks at 0.78 eV. Of that relaxation, 0.06 eV is the correction for the cell's size, mostly for the ions' polarisation beyond it. The motion and its forces are only those within the cell. By the forces that set off that motion, the phonons' mean energy is 52 meV, and so the Huang–Rhys factor is 4.6. That makes the band 0.26 eV wide at half its height in the cold, and 0.30 eV at 300 K. The two states' parabolas cross 0.63 eV up, which is the classical barrier to capture without light. Any error in HSE06's gap passes into these energies. This capture is at the level (0/−1), 0.62 eV above the valence-band top and 1.02 eV below the conduction-band bottom. That isn't among the levels above, since the state at a charge of 0 misses being stable by 0.46 eV where it comes nearest. In that state, with one unpaired electron and 67% of the atoms' spin on five Cu, two S and one H, it has 1 Ge at 1.65 Å.", "These further numbers aren't settled. At a charge of 0 the search for a trapped electron found one that is bound by 0.25 eV, but only 23% of it lies on its leading atom. The distortion that traps the electron costs 0.47 eV, so that its light would peak at 0.92 eV.", "Another form of this crystal is 5 meV per atom lower, so this one may be unstable to a distortion that this supercell can't hold."]}, "run_times": {"this_property": ["Our DFT code, r²SCAN single point (8 atoms, 75 k-points): 4 s on 4 vCPUs (AMD EPYC).", "Our DFT code, HSE06 single point with band energies (8 atoms, 5×5×5 k-mesh, bands at 1 k-point): 28 s on 16 vCPUs (AMD EPYC).", "Our DFT code, r²SCAN single point with band energies (8 atoms, 147 k-points, bands at 4 k-points): 6 s on 4 vCPUs (AMD EPYC).", "Our DFT code, r²SCAN DFPT Γ-point phonons, permittivity and Born charges with their ground state (8 atoms, 245 k-points, 2,400-point non-uniform k-mesh for the field's response in a reduced basis): 9.8 min on 16 vCPUs (AMD EPYC).", "pydefect, finite-size charge corrections, 17 runs: 2 to 4 s each on 4 vCPUs (AMD EPYC), summing to 50 s.", "Its runs, timed or not, include those on the perfect crystal, and any on an element, but not those behind its hull of competing phases."]}}